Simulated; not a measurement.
{"formula": "Sr2CuO2(CO3)", "space_group": "I4/m", "property": "a calculation that gave no result", "of": {"calculation": "magnetocrystalline anisotropy", "settings": {"functional": "r2SCAN", "self-consistent": false}}, "method": {"name": "magnetocrystalline anisotropy, for the crystal as relaxed in r²SCAN+U (U = 3 eV on Cu)", "program": "dft"}, "notes": ["The remaining notes are on the crystal's structure and ground state.", "In our tests on ten oxides and oxychlorides of divalent Cu, the gap in r²SCAN with a U missed measured ones by 0.4 eV on average, and was from 1.0 too narrow to 0.4 too wide.", "r²SCAN+U can choose the wrong magnetic order, or give one to a crystal that really has none."], "structure": {"cell": {"a": 7.809, "c": 14.99}, "sites": [["Sr", "4e", 0, 0, 0.1285], ["Sr", "4e", 0, 0, 0.3518], ["Sr", "8g", 0, 0.5, 0.1358], ["Cu", "8f", 0.25, 0.25, 0.25], ["C", "8h", 0.2444, 0.2642, 0], ["O", "8h", 0.0785, 0.2659, 0], ["O", "16i", 0.0001, 0.2499, 0.2396], ["O", "16i", 0.1748, 0.2366, 0.4255]], "relaxed_in": "r²SCAN+U (U = 3 eV on Cu)", "starting_structure": "a calculated one from the Materials Project"}, "ground_state": {"method": "r²SCAN+U", "program": "dft", "energy_above_hull_meV_per_atom": 19, "magnetic_order": "antiferromagnetic"}, "notes_on_the_results": {"notes": ["The anisotropy is not settled, since the spins' response to spin–orbit coupling could not be solved in second variation. Self-consistent runs, which don't need that response, weren't made.", "The remaining notes are on the crystal's structure and ground state.", "The crystal's relaxation began in space group I-4 with 36 atoms in the primitive cell, and ended within 0.03 Å of the higher symmetry of space group I4/m."]}, "run_times": {"this_calculation": ["r²SCAN single point with force-theorem magnetic anisotropy, stopped by an error (36 atoms, 3×3×3 k-mesh, spin-polarised): 2.0 min on 16 vCPUs (AMD EPYC).", "r²SCAN single point, 2 runs (36 atoms, spin-polarised): 43 s (3×3×3 k-mesh) and 64 s (32 k-points) on 16 vCPUs (AMD EPYC).", "pymatgen, Ewald sums of magnetic dipoles: 1 s on 4 vCPUs (AMD EPYC).", "Together these used 61 vCPU-minutes."]}}